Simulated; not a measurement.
{"formula": "Na2Ga3Sb3", "space_group": "Pnma", "property": "Mössbauer parameters", "of": {"nucleus": "121Sb"}, "method": {"name": "r²SCAN+rVV10", "program": "dft", "known_error": "In our tests its isomer shifts missed 16 measured ones by 0.5 mm/s on average, and its quadrupole couplings missed 83 measured ones of various elements, three of them Sb's, by 10% in the median."}, "notes": ["The parameters are for atoms at rest. Velocities are for the γ ray of 37.13 keV. The coupling is eQVzz, for the ground level's tabulated quadrupole moment Q of −543 mb (Stone, IAEA, INDC(NDS)-0833, 2021). A site's number counts its element's sites in the structure's order.", "The isomer shift is against InSb, from the density at the nucleus by a straight line that is fitted to the measured shifts of 16 sites. In our tests that line put InSb itself at +0.47 mm/s, and not at zero. How well it ranks similar crystals hasn't been tested.", "Spin–orbit coupling is left out, which can move the gradients at and beside Sb. In our tests it moved some heavy elements' by next to nothing, and Bi's in Bi₂Se₃ by over half.", "Where the asymmetry is near 1, the signs and Vzz's axis say little.", "The remaining notes are on the crystal's structure and ground state.", "Without spin–orbit coupling, a narrow gap in r²SCAN+rVV10 of a compound of Sb, Te, Hg or Tl can be too wide as well as too narrow."], "values": {"sites": {"Sb1": {"isomer_shift_mm_per_s": 0.22, "quadrupole_coupling_mm_per_s": 4.57, "Vzz_1e21_V_per_m2": -10.4, "asymmetry": 0.14, "Vzz_axis": "along a"}, "Sb2": {"isomer_shift_mm_per_s": 0.42, "quadrupole_coupling_mm_per_s": -1.83, "Vzz_1e21_V_per_m2": 4.17, "asymmetry": 0.81, "Vzz_axis": "at 53° to its shortest bond (to Ga)"}, "Sb3": {"isomer_shift_mm_per_s": 0.51, "quadrupole_coupling_mm_per_s": 6.05, "Vzz_1e21_V_per_m2": -13.8, "asymmetry": 0.01, "Vzz_axis": "along a"}}, "mean_isomer_shift_mm_per_s": 0.38}, "structure": {"cell": {"a": 26.727, "b": 4.283, "c": 7.23}, "sites": [["Na", "4c", 0.0032, 0.25, 0.2213], ["Na", "4c", 0.183, 0.25, 0.2503], ["Ga", "4c", 0.1223, 0.25, 0.8968], ["Ga", "4c", 0.2923, 0.25, 0.0677], ["Ga", "4c", 0.3814, 0.25, 0.9521], ["Sb", "4c", 0.0718, 0.25, 0.5861], ["Sb", "4c", 0.2197, 0.25, 0.792], ["Sb", "4c", 0.4071, 0.25, 0.59]], "relaxed_in": "r²SCAN+rVV10", "starting_structure": "a calculated one from the Materials Project"}, "ground_state": {"method": "r²SCAN+rVV10", "program": "dft", "energy_above_hull_meV_per_atom": 0, "magnetic_order": "none"}, "notes_on_the_results": {"notes": ["By Löwdin's projections, Sb1's valence shell holds 1.53 s and 3.65 p electrons, of which the p orbital along the axis of Vzz holds 1.37 electrons, and the two across it 1.14 each on average; Sb2's valence shell holds 1.47 s and 3.46 p electrons, of which the p orbital along the axis of Vzz holds 1.12 electrons, and the two across it 1.17 each on average; Sb3's valence shell holds 1.52 s and 3.74 p electrons, of which the p orbital along the axis of Vzz holds 1.47 electrons, and the two across it 1.13 each on average. These counts move charge from anions to cations, so they compare only between sites with like neighbours, and to about 0.03 electron. In our tests such counts followed large changes of a gradient, but not always those of about 10%. In a few test crystals an s electron was worth about −19 mm/s of shift, and a p electron +1."]}, "run_times": {"this_property": ["r²SCAN+rVV10 single point with electric field gradients (32 atoms, 48 k-points): 31 s on 16 vCPUs (AMD EPYC).", "r²SCAN+rVV10 single point (32 atoms, 48 k-points): 42 s on 16 vCPUs (AMD EPYC).", "Together these used 19 vCPU-minutes."]}}